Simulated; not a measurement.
{"step": "cyclo[CH2CH2CHCHCH]* → CpH* + H*", "abbreviations": {"CpH": "cyclopentadiene, C5H6"}, "face": "NbSi₂(10-12)", "about": "Part of a network of reactions for the thermal atomic layer deposition of NbSi2 on itself. The slab was cut from the crystal at rev-vdW-DF2's lattice (a = 4.810, c = 6.607 Å), and is 7.6 Å thick, with its lowest 52% of atoms held and Si outermost. In rev-vdW-DF2 it had the lowest surface energy, by only 1 to 3%, of 24 endings of 6 low-index faces that aren't polar, each in its smallest cell, at chemical potentials midway between those of the film's equilibria with its two neighbouring solids. In rev-vdW-DF2's tests of this slab with Cl, CO and an adatom, a finer k-mesh than the energies' moved an energy of adsorption by up to 0.006 eV (0.5%), a wider cell (where the site was the same) by 0.01 eV (1.0%), and more held layers by 0.03 eV (2.5%), where the percentages are of those energies' mean size.", "method": "Plane-wave PAW DFT in our DFT code. rev-vdW-DF2 made the structures and vibrations, from starts that learned potentials proposed, and r²SCAN+rVV10, optB88-vdW and RPBE are single points on those structures. optB88-vdW is close kin to rev-vdW-DF2, so their agreement shows little, and RPBE has no dispersion, so it binds large fragments too weakly. A star marks what is adsorbed. Each fragment is alone in its cell on a clean face, where a film that grows is crowded and rough. Energies are electronic, with no zero-point energy unless they say so. The slab is Nb27Si60, with its lowest 45 atoms held, in a cell of 1.53 nm² by 25 Å, with a dipole correction. Its k-mesh is 2×2 shifted for structures and 3×3 shifted for energies, which are extrapolated from a Gaussian smearing of 0.2 eV. Each energy had a search for lower electronic states. rev-vdW-DF2's also tested for a magnet, and the other methods have spin only where it found one. Wavenumbers are with the slab held still, so by the reduced mass the stretch of a bond to one of its atoms is too low, by up to about half where that atom is much the lighter. Reactants and products are each at their lowest found, and apart, from runs that aren't among those timed here. Atoms count as bonded within 1.22 times the sum of their covalent radii plus 0.1 Å, and hollows of different stacking aren't told apart.", "search": "The learned potential PET-MAD began 18 scans and 40 guesses with the bonds half made, and refined the lowest, which it also tried at 24 other places. Another learned potential climbed from 32 copies of the lowest tops. A second search began from a low pose of cyclo[CH2CH2CHCHCH]* that DFT had relaxed, and DFT also tried pulling that apart. DFT tried 4 of the lowest paths, and a lower one may exist. Moves between sites and conformers are taken to be faster than the step. One calculator jumped between all these structures, which is the likely cause of any warning on its trajectory's energy.", "known_errors": ["Against 15 barriers of small molecules on Ru, Rh, Ir and NiAl, derived from measurements (three are those of functionals that match molecular beams, one of them RPBE), the mean absolute error was 0.41 eV (46% of the mean size) in rev-vdW-DF2, 0.50 (55%) in r²SCAN+rVV10, 0.35 (39%) in optB88-vdW and 0.16 (18%) in RPBE. On average rev-vdW-DF2 put the 7 from the gas 0.56 eV (77%) too low, the 5 splittings on the surface 0.29 eV (31%) too low and the 3 recombinations 0.28 eV (22%) too high. In rev-vdW-DF2, 29 differences between them of over 0.2 eV (0.87 on average) were 58% off, and 86% had the right sign. So rev-vdW-DF2 missed our pass mark (0.2 eV and 25%, with differences under 50% off and 85% right in sign). RPBE met it. Trends between faces are barely tested. No measured case had a halogen, a precursor or a large ligand, or was on Mo or a silicide.", "A random 162 steps were searched again on PET-MAD alone, about three times as hard and from another seed. In rev-vdW-DF2 its top was over 0.1 eV lower (about 14% of a typical barrier) in 24, and that much higher in 11. Only 10 of the lower ones were converged saddles that lead to the products, and those were at most 0.5 eV lower.", "As a test of the program alone, VASP made r²SCAN+rVV10 single points on the same structures for 1099 steps of smaller fragments without spin. Its barriers differed from our DFT code's by a mean 0.004 eV (0.6% of their mean size), and by at most 0.03."], "outcome": "The top is a saddle that was converged on DFT's forces, with a negative curvature along its mode. DFT relaxations from its two sides gave the structures before and after it. Those could stop at 0.05 eV/Å, so either may be a shelf and no true minimum.", "top_above_the_reactants_eV": {"rev-vdW-DF2": 1.36, "r²SCAN+rVV10": 1.4, "optB88-vdW": 1.39, "RPBE": 1.51, "range": "0.15 eV, 11% of their mean size (0.04 eV without RPBE)"}, "reaction_energy_eV": {"rev-vdW-DF2": 0.09, "r²SCAN+rVV10": 0.05, "optB88-vdW": 0.08, "RPBE": 0.24, "range": "0.19 eV, 165% of their mean size (0.04 eV without RPBE)", "signs": "agree"}, "rates": {"about": "By transition-state theory, at kT/h over the highest in free energy of the top and the two sides, with no tunnelling, diffusion or count of equivalent paths. Where two fragments meet, a constant is per site, and is to be multiplied by both coverages. The adsorbate's atoms vibrate harmonically on a rigid slab, with imaginary modes and those under 50 cm⁻¹ raised to that, which understates the entropy of what is loosely bound.", "°C": [200, 300, 400], "forward": {"rev-vdW-DF2_zero_point_change_to_the_top_eV": -0.18, "rev-vdW-DF2_prefactor_over_the_top_at_300_°C_per_s": "1.4e+13", "log10_rate_constant_per_s": {"rev-vdW-DF2": [0.5, 2.8, 4.4], "r²SCAN+rVV10": [0.0, 2.4, 4.0], "optB88-vdW": [0.1, 2.5, 4.2], "RPBE": [-1.2, 1.4, 3.2], "range": [1.7, 1.4, 1.2], "range_without_RPBE": [0.5, 0.4, 0.4]}}, "backward": {"rev-vdW-DF2_zero_point_change_to_the_top_eV": -0.06, "rev-vdW-DF2_prefactor_over_the_top_at_300_°C_per_s": "1.8e+13", "log10_rate_constant_per_s": {"rev-vdW-DF2": [0.4, 2.7, 4.3], "r²SCAN+rVV10": [-0.5, 1.9, 3.7], "optB88-vdW": [-0.1, 2.3, 4.0], "RPBE": [0.3, 2.6, 4.2], "range": [0.9, 0.8, 0.6], "range_without_RPBE": [0.9, 0.8, 0.6]}}}, "in_rev-vdW-DF2": {"apart": {"cyclo[CH2CH2CHCHCH]*": "C to 1 Nb; C to 1 Nb and 1 Si; C to 1 Si", "CpH*": "C to 1 Nb (×2); C to 1 Si (×2)", "H*": "H to 1 Nb and 1 Si"}, "along_the_path": {"before": {"eV_against_the_top_on_the_structures_mesh": -0.91, "parting_C8–H10_Å": 1.1, "bonded": "C to 1 Nb (×2); C to 1 Si"}, "top": {"eV_against_the_top_on_the_structures_mesh": 0.0, "parting_C8–H10_Å": 1.73, "bonded": "C to 1 Nb (×3); C to 1 Si; H to 2 Nb"}, "after": {"eV_against_the_top_on_the_structures_mesh": -0.26, "parting_C8–H10_Å": 2.68, "bonded": "C to 1 Nb (×3); C to 1 Si; H to 2 Nb and 1 Si"}}, "at_the_top": {"bonds_to_the_slab_Å": {"C1–Nb(s)": [2.7], "C3–Si(s)": [1.94], "C8–Nb(s)": [2.74], "H10–Nb(s)": [1.97, 2.12], "C11–Nb(s)": [2.45]}, "own_bonds_Å": {"C1–C3": 1.5, "C3–C5": 1.54, "C5–C8": 1.51, "C1–C11": 1.41, "C8–C11": 1.43}, "bader_charge_e": -0.85, "bader_charges_e": {"C1": -0.15, "C3": -0.54, "C5": 0.04, "C8": -0.08, "C11": -0.15}, "work_function_eV": {"clean": 4.98, "with_it": 4.22}, "d_band_centre_of_the_bonded_atoms_when_clean_eV": 0.62, "largest_move_of_a_slab_atom_Å": 0.81, "wavenumbers_cm-1": "616i 88 122 128 226 251 374 491 537 599 721 726 765 824 873 882 897 937 983 1003 1041 1060 1121 1178 1223 1237 1265 1363 1377 1416 2901 2981 3029 3099 3107 3128", "structure_Å": "C1 0.00 0.00 1.68; H2 1.02 -0.39 1.63; C3 -0.33 1.46 1.87; H4 0.39 2.04 2.46; C5 -1.78 1.44 2.38; H6 -2.39 2.30 2.07; H7 -1.77 1.40 3.49; C8 -2.28 0.09 1.91; H9 -3.30 -0.25 2.12; H10 -2.49 0.72 0.31; C11 -1.16 -0.79 1.87; H12 -1.19 -1.86 2.00; Nb(s) -1.36 -0.63 -0.57; Si(s) -0.31 1.86 -0.03; Nb(s) -2.69 2.22 -1.18"}}, "notes_on_the_results": {"doubts": ["The top moves an atom of the slab by 0.81 Å, so it doesn't simply lie on the face as that was cut."]}, "run_times": ["a search for a fragment's poses with the learned potential PET-MAD (99 atoms): 506 s on 16 vCPUs (AMD EPYC).", "a search for a step's saddles with the learned potential PET-MAD, 2 runs (99 atoms): 939 to 2,015 s each on 16 vCPUs (AMD EPYC, Intel Xeon).", "rev-vdW-DF2 search for a saddle and its ends in our DFT code, with the learned potential PET-MAD choosing the steps, 4 runs (99 atoms): 766 to 3,337 s each on 16 vCPUs (Intel Xeon).", "rev-vdW-DF2 relaxation of a slab in our DFT code (87 atoms): 33 s on 16 vCPUs (AMD EPYC).", "rev-vdW-DF2 single point on a slab in our DFT code, with a search for lower electronic states, 3 runs (87 to 99 atoms): 16 to 183 s each on 16 vCPUs (AMD EPYC).", "r²SCAN+rVV10 single point on a slab in our DFT code, with a search for lower electronic states, 2 runs (87 to 99 atoms): 89 to 555 s each on 16 vCPUs (AMD EPYC, Intel Xeon).", "optB88-vdW single point on a slab in our DFT code, with a search for lower electronic states, 2 runs (87 to 99 atoms): 48 to 50 s each on 16 vCPUs (AMD EPYC).", "RPBE single point on a slab in our DFT code, with a search for lower electronic states, 2 runs (87 to 99 atoms): 24 to 38 s each on 16 vCPUs (AMD EPYC).", "searches for saddles and their ends with a learned potential, and not DFT (99 atoms): 10 s on one shared H100.", "rev-vdW-DF2 force constants of an adsorbate by finite differences in our DFT code, 2 runs (99 atoms): 479 to 788 s each on 16 vCPUs (AMD EPYC, Intel Xeon)."]}